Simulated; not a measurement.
{"material": "amorphous SiO₂/largely crystalline HfO₂ with an oxide layer of 75% Pb and 25% Ta", "family": "dipole layers between amorphous silica and largely crystalline hafnia", "design": {"dopant": "Pb", "codopant": "Ta", "share": 25}, "added_cations_1e14_per_cm2": {"Pb": 5.44, "Ta": 1.81}, "method": "Learned potentials made this structure. NEP89 quenched the two films, and PET-MAD relaxed them, and then, with every mass set to 25 u, melted the middle of the stack at 5000 K, held it at 3200 K for 4.5 ps, cooled it to 1400 K in 9 ps and then to 100 K, and relaxed it. r²SCAN at 500 eV (PAW, Γ point, dipole correction) then relaxed it for up to 12 steps, towards 0.12 eV/Å. Atoms tagged 0 stayed where the potentials put them, and those tagged 2 moved as one body. The undoped stacks' and crystalline oxides' values were calculated beforehand in the DFT code, with the same PAW files. A threshold shift is the vacuum step of a blank, which is the same stack with a layer of HfO₂, less this stack's.", "check_against_measurements": "This method missed its check: for six elements, differences between mean shifts were 0.32 V off, where 0.25 was allowed and predicting no change gives 0.44. That supports a large change's direction, and not its size. The other quantities are unchecked. No measured shift was compared for Pb.", "limits": "There is no silicon channel, gate metal or fixed charge, and the layer was put at the interface by hand. The potentials have no explicit long-range electrostatics. PET-MAD's energies favour large dipoles more than r²SCAN's do, so it probably exaggerates differences between layers. The slab's free faces can set its gap. The melt's height is fixed by an assumed volume for each oxide, which the added thickness mostly repeats.", "note": "This is one small glass. Its step scatters from glass to glass by 0.6 to 1.2 V, depending on the layer, so only the mean of many is a prediction. A state's shares are as the DFT code divides it among the atoms, and another division would give other shares.", "zero_of_the_shifts": "The blank only adds HfO₂ to HfO₂, which should shift nothing, yet its vacuum step lies 0.26 ± 0.05 V from that of the stack with no layer, for an unknown cause. So the zero of these shifts is unsure by about that much, and those from the blank were mostly more negative than the measured ones.", "threshold_shift_of_all_cells_V": {"mean": -0.718, "standard_error": 0.073, "cells": 128, "mean_from_the_stack_with_no_layer": -0.453}, "r2SCAN": {"vacuum_step_hafnia_less_silica_eV": -0.258, "slab_gap_eV": 3.397, "highest_filled_state_shares": {"Si": 0.0, "O": 0.94, "Hf": 0.06, "Pb": 0.0, "Ta": 0.0}, "lowest_empty_state_shares": {"Si": 0.02, "O": 0.38, "Hf": 0.03, "Pb": 0.52, "Ta": 0.05}, "threshold_shift_V": -0.902, "largest_force_left_eV_per_angstrom": 0.468, "dopants": {"Pb": {"effective_coordination_number": 3.09, "oxygen_bond_angstrom": 2.288, "share_of_its_oxygens_on_Si": 0.19, "share_of_its_oxygens_on_Hf": 0.81}, "Ta": {"effective_coordination_number": 5.49, "oxygen_bond_angstrom": 1.989, "share_of_its_oxygens_on_Si": 0.25, "share_of_its_oxygens_on_Hf": 0.67}}, "Si_O_Si_bridges": 44, "oxygens_on_one_Si": 8, "O_O_bonds": 0}, "structure_from_the_learned_potentials": {"cell_angstrom": [10.5, 10.5, 30.0], "elements": "Si Si O O Si O Si O Si Si O O O O O O Si O O Si O O Si O O O O O Si O O O O Si O O Si Si O O Si O Si Si O O Si Si O O O O O O Si O O O O O O O Si O O Si O Si Si O O Si O O O O O O Hf O Hf O O O Hf O O O O O O O Hf O O Hf O O O Hf O Hf Hf Hf Hf O Hf O Hf Hf O Hf O O O O O Hf O O Hf Hf O O Hf Hf O O O O O O O O O Hf Hf O O O Hf O Hf Hf O Pb Pb Pb O O Ta O Ta Pb Pb O O O O O Pb O O", "tags": "0101000011100001110111100100111111100110000111000101011000111001111011102221111221112111112212221111212212212112212121122121211112111222112111121111111111111111111", "positions_angstrom": [[4.026, 0.804, 6.18], [8.087, 3.842, 11.906], [7.85, 9.579, 5.334], [7.702, 6.73, 9.94], [6.425, 9.243, 6.092], [7.815, 1.216, 8.548], [9.622, 6.257, 6.01], [5.628, 2.714, 8.828], [4.775, 7.913, 10.822], [2.784, 2.541, 10.583], [0.983, 7.994, 11.029], [0.784, 2.546, 5.489], [5.471, 4.987, 5.541], [0.204, 5.222, 5.309], [9.85, 6.064, 7.628], [5.289, 7.648, 9.302], [6.888, 2.045, 9.605], [1.848, 10.082, 9.728], [6.724, 6.075, 7.602], [6.362, 6.45, 9.085], [10.403, 4.409, 9.783], [3.635, 3.877, 10.277], [0.478, 4.173, 11.291], [9.876, 7.841, 5.662], [8.093, 5.905, 5.5], [4.579, 9.486, 11.049], [2.8, 4.302, 5.429], [1.184, 4.244, 7.502], [7.487, 6.875, 11.543], [6.227, 1.0, 10.631], [1.597, 6.259, 9.176], [2.263, 2.064, 9.154], [7.345, 2.939, 13.05], [4.741, 4.041, 9.102], [5.687, 5.15, 9.761], [3.598, 0.368, 7.714], [8.024, 10.09, 8.458], [1.867, 6.706, 10.717], [5.948, 7.362, 11.83], [4.524, 2.376, 6.024], [1.084, 0.961, 5.793], [5.212, 10.276, 5.708], [9.383, 9.387, 5.904], [8.719, 9.535, 11.49], [7.64, 5.386, 12.178], [5.624, 4.1, 15.873], [1.238, 4.073, 5.89], [2.177, 0.593, 8.502], [4.113, 4.438, 7.681], [6.285, 1.771, 19.02], [6.049, 7.687, 5.693], [1.326, 5.506, 11.701], [2.629, 0.649, 5.312], [8.108, 9.542, 9.978], [5.003, 0.467, 11.53], [6.734, 9.429, 7.694], [9.28, 9.691, 7.509], [1.032, 0.646, 7.38], [7.72, 3.167, 10.468], [3.724, 1.474, 11.333], [3.419, 7.049, 11.065], [10.432, 10.447, 5.211], [4.257, 4.004, 6.124], [1.504, 2.925, 11.496], [8.55, 7.989, 12.041], [1.227, 9.596, 11.187], [10.201, 10.144, 11.357], [0.467, 5.274, 8.522], [5.435, 5.655, 16.402], [7.959, 10.454, 12.587], [2.069, 9.91, 12.489], [6.55, 6.152, 6.007], [5.483, 9.823, 23.977], [7.949, 8.404, 22.634], [2.934, 9.947, 24.09], [6.924, 6.174, 16.81], [0.153, 4.967, 21.873], [0.176, 1.205, 22.049], [2.399, 3.432, 16.867], [10.456, 9.975, 24.133], [9.785, 1.4, 23.78], [4.237, 3.139, 17.971], [0.141, 8.164, 21.999], [1.096, 2.994, 20.473], [9.552, 4.738, 23.647], [0.324, 3.264, 16.761], [1.389, 8.62, 18.206], [1.81, 6.356, 16.541], [2.444, 1.216, 18.944], [8.868, 1.299, 14.895], [3.045, 6.604, 24.018], [7.973, 4.552, 22.463], [7.909, 9.682, 18.886], [0.548, 3.063, 23.927], [8.418, 6.43, 24.108], [6.705, 10.008, 22.407], [7.1, 6.83, 20.6], [2.86, 3.993, 15.084], [5.352, 5.069, 21.919], [4.506, 4.702, 19.686], [5.513, 1.348, 22.171], [0.188, 8.484, 19.818], [4.188, 8.287, 23.528], [1.878, 3.059, 22.401], [5.039, 8.423, 19.954], [2.701, 8.314, 22.114], [1.59, 10.01, 22.484], [0.463, 0.416, 17.702], [4.24, 1.1, 23.781], [0.521, 1.154, 19.777], [6.439, 4.633, 19.152], [9.61, 8.079, 23.685], [0.358, 6.49, 23.989], [5.41, 8.264, 21.939], [2.778, 4.852, 22.174], [7.932, 0.289, 17.296], [5.766, 1.791, 24.789], [4.367, 1.378, 19.694], [2.397, 1.479, 16.348], [8.636, 3.01, 24.489], [6.914, 6.379, 22.591], [0.458, 4.74, 19.757], [8.024, 0.92, 23.059], [3.93, 3.073, 20.626], [4.308, 4.988, 23.682], [2.603, 6.892, 18.264], [6.678, 9.905, 20.406], [1.407, 9.931, 20.489], [9.292, 5.201, 18.717], [3.464, 3.064, 23.852], [7.93, 3.066, 16.92], [1.172, 6.648, 20.056], [4.402, 5.801, 17.645], [5.536, 6.816, 23.965], [2.718, 1.196, 22.26], [1.671, 6.514, 22.42], [5.976, 2.371, 17.084], [9.475, 10.172, 20.011], [5.996, 4.343, 24.469], [9.492, 2.222, 18.961], [9.449, 1.631, 16.939], [4.082, 10.049, 20.336], [7.571, 6.393, 18.776], [6.825, 2.857, 23.549], [4.755, 6.408, 15.094], [9.234, 4.82, 16.282], [2.909, 0.771, 14.075], [2.495, 7.249, 14.739], [3.795, 8.591, 18.009], [4.518, 0.493, 17.578], [2.468, 10.338, 17.452], [2.164, 4.731, 18.667], [7.325, 1.231, 13.88], [7.714, 2.981, 20.173], [5.39, 9.203, 16.458], [9.023, 7.945, 18.735], [3.933, 6.668, 19.971], [9.686, 3.829, 12.194], [6.14, 1.329, 15.348], [5.419, 0.56, 13.076], [4.578, 4.404, 13.854], [6.443, 8.264, 18.406], [2.794, 9.507, 15.685]]}, "structure_after_r2SCAN": {"cell_angstrom": [10.5, 10.5, 30.0], "elements": "Si Si O O Si O Si O Si Si O O O O O O Si O O Si O O Si O O O O O Si O O O O Si O O Si Si O O Si O Si Si O O Si Si O O O O O O Si O O O O O O O Si O O Si O Si Si O O Si O O O O O O Hf O Hf O O O Hf O O O O O O O Hf O O Hf O O O Hf O Hf Hf Hf Hf O Hf O Hf Hf O Hf O O O O O Hf O O Hf Hf O O Hf Hf O O O O O O O O O Hf Hf O O O Hf O Hf Hf O Pb Pb Pb O O Ta O Ta Pb Pb O O O O O Pb O O", "tags": "0101000011100001110111100100111111100110000111000101011000111001111011102221111221112111112212221111212212212112212121122121211112111222112111121111111111111111111", "positions_angstrom": [[4.026, 0.804, 6.18], [8.044, 3.852, 11.888], [7.85, 9.579, 5.334], [7.697, 6.749, 9.923], [6.425, 9.243, 6.092], [7.815, 1.216, 8.548], [9.622, 6.257, 6.01], [5.628, 2.714, 8.828], [4.745, 7.888, 10.785], [2.77, 2.542, 10.589], [1.051, 8.017, 11.092], [0.784, 2.546, 5.489], [5.471, 4.987, 5.541], [0.204, 5.222, 5.309], [9.85, 6.064, 7.628], [5.264, 7.622, 9.269], [6.865, 2.019, 9.604], [1.843, 10.076, 9.713], [6.724, 6.075, 7.602], [6.359, 6.443, 9.082], [10.4, 4.394, 9.768], [3.623, 3.874, 10.268], [0.451, 4.164, 11.287], [9.876, 7.841, 5.662], [8.093, 5.905, 5.5], [4.447, 9.45, 10.95], [2.8, 4.302, 5.429], [1.184, 4.244, 7.502], [7.482, 6.907, 11.526], [6.165, 0.946, 10.573], [1.57, 6.277, 9.187], [2.251, 2.059, 9.16], [7.256, 2.98, 13.013], [4.74, 4.035, 9.105], [5.694, 5.141, 9.761], [3.598, 0.368, 7.714], [8.024, 10.09, 8.458], [1.865, 6.7, 10.733], [5.946, 7.42, 11.797], [4.524, 2.376, 6.024], [1.084, 0.961, 5.793], [5.212, 10.276, 5.708], [9.383, 9.387, 5.904], [8.699, 9.563, 11.466], [7.631, 5.409, 12.142], [5.248, 4.262, 15.89], [1.238, 4.073, 5.89], [2.177, 0.593, 8.502], [4.113, 4.438, 7.681], [5.798, 2.054, 18.986], [6.049, 7.687, 5.693], [1.291, 5.503, 11.699], [2.629, 0.649, 5.312], [8.089, 9.519, 9.957], [4.933, 0.402, 11.471], [6.734, 9.429, 7.694], [9.28, 9.691, 7.509], [1.032, 0.646, 7.38], [7.69, 3.147, 10.463], [3.714, 1.476, 11.325], [3.434, 6.968, 11.053], [10.432, 10.447, 5.211], [4.257, 4.004, 6.124], [1.489, 2.926, 11.5], [8.541, 8.018, 12.043], [1.226, 9.637, 11.189], [10.185, 10.14, 11.292], [0.467, 5.274, 8.522], [4.959, 5.763, 16.482], [7.938, 10.536, 12.49], [2.016, 10.041, 12.495], [6.55, 6.152, 6.007], [4.877, 10.205, 23.934], [7.343, 8.786, 22.592], [2.328, 10.328, 24.048], [6.408, 6.415, 16.876], [-0.419, 5.279, 21.864], [-0.413, 1.6, 22.019], [1.869, 3.317, 16.913], [9.851, 10.356, 24.09], [9.179, 1.782, 23.738], [3.797, 3.021, 17.694], [-0.446, 8.537, 21.949], [0.602, 3.325, 20.409], [8.946, 5.119, 23.605], [-0.206, 3.33, 16.592], [1.146, 8.883, 18.235], [1.335, 6.799, 16.36], [1.855, 1.642, 18.66], [8.542, 1.171, 14.921], [2.439, 6.986, 23.975], [7.367, 4.934, 22.421], [7.388, 10.085, 18.911], [-0.057, 3.445, 23.884], [7.812, 6.811, 24.065], [6.099, 10.39, 22.364], [6.294, 7.166, 20.5], [2.441, 3.882, 15.162], [4.814, 5.41, 21.937], [4.29, 5.216, 19.928], [4.907, 1.73, 22.129], [-0.254, 8.865, 19.727], [3.582, 8.668, 23.486], [1.272, 3.441, 22.358], [4.51, 8.759, 19.785], [2.095, 8.695, 22.072], [0.984, 10.392, 22.441], [-0.286, 0.489, 17.876], [3.634, 1.482, 23.738], [-0.042, 1.486, 19.71], [6.122, 4.884, 19.217], [9.004, 8.461, 23.642], [-0.248, 6.871, 23.946], [4.714, 8.761, 21.848], [2.173, 5.233, 22.131], [7.236, 0.678, 17.288], [5.16, 2.172, 24.746], [3.827, 1.843, 19.439], [1.712, 1.34, 16.245], [8.03, 3.391, 24.446], [6.308, 6.76, 22.548], [-0.054, 5.066, 19.685], [7.418, 1.301, 23.017], [3.467, 3.524, 20.412], [3.702, 5.369, 23.64], [2.138, 7.018, 18.113], [6.026, 10.259, 20.334], [0.904, 10.338, 20.443], [8.805, 5.519, 18.645], [2.858, 3.446, 23.809], [7.531, 3.265, 16.761], [0.62, 6.96, 20.018], [3.963, 5.826, 17.78], [4.931, 7.198, 23.922], [2.112, 1.577, 22.217], [1.066, 6.896, 22.377], [5.685, 2.421, 16.932], [8.904, 10.478, 20.132], [5.39, 4.724, 24.426], [8.928, 2.542, 18.903], [9.018, 1.758, 16.86], [3.353, 10.34, 19.596], [7.124, 6.743, 18.747], [6.22, 3.239, 23.507], [4.259, 6.533, 15.204], [8.81, 5.006, 16.249], [2.71, 0.919, 14.179], [2.12, 7.603, 14.577], [3.511, 8.543, 17.751], [4.133, 0.564, 17.275], [2.297, 10.415, 17.491], [1.422, 4.956, 18.368], [7.096, 1.246, 13.773], [7.233, 3.168, 20.206], [5.091, 9.193, 16.233], [8.54, 8.303, 18.764], [3.382, 7.031, 19.97], [9.646, 3.824, 12.17], [5.793, 1.551, 15.121], [5.384, 0.371, 12.999], [4.088, 4.516, 13.936], [6.034, 8.604, 18.343], [2.547, 9.594, 15.63]]}, "run_times": ["melt and quench of 2 cells with the learned potential PET-MAD, 64 runs (163 atoms): 2,686 to 6,185 s each on 4 vCPUs (AMD EPYC).", "r²SCAN relaxation, 128 runs (163 atoms): 104 to 767 s each on 16 vCPUs (AMD EPYC, Intel Xeon).", "HSE06 single point, 4 runs (163 atoms): 394 to 766 s each on 16 vCPUs (AMD EPYC, Intel Xeon)."]}